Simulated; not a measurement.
{"material": "amorphous Hf₇₄Mg₂₆ oxide", "family": "amorphous high-κ oxides", "design": {"base": "Hf", "second": "Mg", "second_percent": 26, "third": null, "third_percent": 0, "fourth": null, "fourth_percent": 0, "nitrogen": 0}, "nominal_atomic_percent": {"Hf": 27.01, "Mg": 9.49, "O": 63.5}, "method": "The learned potential PET-MAD-S 1.6 cooled 6 melts of about 100 atoms (starting temperature 4100 to 4300 K) at 91 to 96 K/ps, with its pressure corrected to DFT's, to 45% of their starting temperature, and then to 300 K in a few ps. r²SCAN+rVV10 then relaxed each glass's atoms and volume at 0 K. Springs kept the hot anions from pairing. So fast a quench leaves more disorder than a real glass has, and the composition may really crystallise or unmix. VASP then calculated the cells in r²SCAN+rVV10 at one k-point, without spin. A cell counts as relaxed if no force is over 0.15 eV/Å. A learned potential proposes how the ions follow a strain or a field, and directions in which it slides are pinned. That can leave one cell's modulus a fifth too high. The moduli are Voigt's averages, an upper bound. Neighbours are counted within 1.32 times the cation's usual distance to its three nearest anions, and their means are over the cations. The mean bond length averages each kind of bond's median. The formation energy is from the elements' crystals and molecules, whose runs had their own cutoff and k-meshes, with no correction. The electrons' responses are plain r²SCAN's. The spectrum is of independent electrons on a finer mesh, with the empty bands raised by HSE06's shift. Tauc's line is fitted where α is 30,000 to 200,000 per cm, and no gap is given where it ends well below the cells' lowest transitions. The index is at 633 nm, from ε∞ in a finite field, with that spectrum's dispersion.", "check_against_measurements": {"summary": "Against measurements on dense films and bulk glasses of oxides and oxynitrides, this method's mean error, and its root-mean-square error in a change, were: density 1% low and 5% (45 cases); Young's modulus 18% low and 21% (29 cases); index 1% high and 3% (34 cases); dielectric constant κ 3% low and 37% (76 cases); Tauc gap 13% low and 23% (31 cases, and 1 with no value). Over amorphous materials of all sorts, they were 1% high and 2% for 50 bond lengths, and 1% high and 13% for 53 coordination numbers. No formation energy or thermal conductivity was compared.", "properties": {"density": {"bar": "met", "least_change_taken_as_resolved": "12%"}, "Young's modulus": {"bar": "missed, with an error in a change of 21% (23% among films), against a bar of 11% and 64% for predicting no change", "least_change_taken_as_resolved": "26%"}, "refractive index": {"bar": "missed, with an error in a change of 4.1% among films, against a bar of 3.5% and 19% for predicting no change", "least_change_taken_as_resolved": "7%"}, "dielectric constant κ": {"bar": "missed, with an error in a change of 37% (45% among films), against a bar of 15% and 90% for predicting no change", "least_change_taken_as_resolved": "57%"}, "Tauc gap": {"bar": "missed, with an error in a change of 23%, against a bar of 9% and 39% for predicting no change", "least_change_taken_as_resolved": "26%"}, "mean bond length": {"bar": "missed, with an error in a change of 2.7% among films, against a bar of 2% and 22% for predicting no change", "least_change_taken_as_resolved": "4%"}, "mean coordination number": {"bar": "missed, with an error in a change of 13% (15% among films), against a bar of 10% and 69% for predicting no change", "least_change_taken_as_resolved": "17%"}}}, "density_g_per_cm3": {"mean": 8.407, "standard_error": 0.067, "cells": 6}, "youngs_modulus_gpa": {"mean": 149.97, "standard_error": 2.903, "cells": 6}, "refractive_index": {"mean": 2.017, "standard_error": 0.003, "cells": 4}, "static_dielectric_constant": {"mean": 17.304, "standard_error": 0.75, "cells": 4}, "tauc_gap_ev": {"mean": 5.641, "standard_error": 0.031, "cells": 4}, "mean_coordination": {"mean": 6.05, "standard_error": 0.055, "cells": 6}, "mean_bond_length_angstrom": {"mean": 2.091, "standard_error": 0.004, "cells": 6}, "formation_energy_ev_per_atom": {"mean": -3.583, "standard_error": 0.005, "cells": 6}, "reuss_lower_bound_on_youngs_modulus_gpa": 137.793, "neighbours": {"Hf": {"O": {"number": 6.315, "median_distance_angstrom": 2.103}}, "Mg": {"O": {"number": 5.298, "median_distance_angstrom": 2.049}}, "O": {"Hf": {"number": 2.685, "median_distance_angstrom": 2.103}, "Mg": {"number": 0.793, "median_distance_angstrom": 2.049}}}, "spectrum": {"note": "Near and below the gap it includes the defect states that so fast a quench leaves.", "photon_energy_ev": [4.6, 5.1, 5.6, 6.1, 6.6, 7.1, 7.6, 8.1, 8.6], "epsilon_2": [0.0, 0.0, 0.022, 0.303, 1.189, 2.653, 4.121, 4.934, 5.188]}, "notes_on_the_results": {"remarks": ["HSE06's highest filled and lowest empty levels at Γ, which may be a defect's, lie 5.32, 5.36, 5.39, 5.62 eV apart in the cells. It puts the six levels on each side of the gap 1.11 eV further apart, on average, than r²SCAN does.", "Tauc's line is fitted to the cells' mean r²SCAN spectrum of independent electrons, raised by that much, where α is 30,000 to 200,000 cm⁻¹. α first reaches 10,000 cm⁻¹ at 5.80 eV and 100,000 cm⁻¹ at 6.40 eV.", "The cells' own indices are 2.027, 2.014, 2.012, 2.015, and those cells' mean density is 8.383 g/cm³."]}, "run_times": ["melt and quench on the learned potential PET-MAD-S 1.6 (with VASP's single points, to correct its pressure), 6 runs (99 to 101 atoms): 6,203 to 7,441 s each on 4 vCPUs (AMD EPYC).", "r²SCAN+rVV10 relaxation in VASP, 6 runs (99 to 101 atoms): 332 to 717 s each on 16 vCPUs (AMD EPYC).", "r²SCAN response to a field in VASP, 4 runs (99 to 101 atoms): 658 to 1,779 s each on 16 vCPUs (AMD EPYC, Intel Xeon).", "r²SCAN+rVV10 force constants in VASP, 4 runs (99 to 101 atoms): 385 to 731 s each on 16 vCPUs (AMD EPYC, Intel Xeon).", "r²SCAN+rVV10 elastic constants in VASP, 6 runs (99 to 101 atoms): 611 to 1,225 s each on 16 vCPUs (AMD EPYC, Intel Xeon).", "HSE06 levels in VASP, 4 runs (99 to 101 atoms): 183 to 272 s each on 16 vCPUs (AMD EPYC, Intel Xeon).", "r²SCAN optical spectrum in VASP, 4 runs (99 to 101 atoms): 450 to 734 s each on 16 vCPUs (AMD EPYC, Intel Xeon)."]}